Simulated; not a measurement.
{"formula": "MgZn2N2", "space_group": "P-3m1", "property": "point defect", "of": {"defect": "interstitial Zn"}, "method": {"name": "HSE06 supercell at one k-point, with the atoms held where r²SCAN left them after a search in PBEsol, and corrected for its size", "program": "VASP 6.6.1, with our DFT code for the band gap and the permittivities, and pydefect 0.10.1 for the correction"}, "notes": ["Charges from +2 to 0 were calculated, in a supercell of 90 atoms whose images lie 9.9 Å apart. There, at one mean-value k-point, away from Γ, VASP relaxed seven defect structures with PBEsol, and then, with r²SCAN, the best at each charge that the defect held. A relaxation stops, often at its first step in the second functional, once it is predicted to gain under 4 meV more in the first or 8 meV in the second, and that gain is counted. One that runs out of steps may have up to 50 meV left. The size correction (after Kumagai and Oba) uses a static permittivity of 18 to 59 by axis.", "Only its likeliest places were calculated, so a lower one may have been missed. Only the nearest neighbours are listed, so longer bonds may be left out.", "A shallow level's depth isn't the hybrid's own, since the model takes its mass and permittivity from the study in r²SCAN."], "caution": "Some of these results are doubtful; see the notes after them.", "values": {"host_band_gap_eV": 1.45, "stable_charges": [2, 1, 0], "further_charges_may_be_stable": true, "transition_levels": [{"charges": "+2/+1", "above_valence_band_eV": 1.45, "below_conduction_band_eV": 0.0, "kind": "shallow donor"}, {"charges": "+1/0", "above_valence_band_eV": 1.45, "below_conduction_band_eV": 0.0, "kind": "shallow donor"}]}, "structure": {"cell": {"a": 3.309, "c": 5.73}, "sites": [["Mg", "1a", 0, 0, 0], ["Zn", "2d", "1/3", "2/3", 0.3476], ["N", "2d", "1/3", "2/3", 0.7665]], "relaxed_in": "r²SCAN", "starting_structure": "a calculated one from the Alexandria database"}, "ground_state": {"method": "r²SCAN", "program": "our DFT code", "energy_above_hull_meV_per_atom": 30, "magnetic_order": "none"}, "notes_on_the_results": {"notes": ["VASP then ran HSE06 on two of the defect's structures and on the perfect cell, with the atoms held. Those are the states that were stable in r²SCAN or might become so, and the hybrid hasn't tested any other charge. The valence-band top is the perfect cell's highest level, moved by r²SCAN's step from its k-point to the true top, and the gap of 1.5 eV is HSE06's by our DFT code.", "As the Fermi level rises through the gap, the defect's charge goes from +2 to +1, then 0. (+2/+1) is shallow: no deeper state of its electron was found, and a hydrogen-like model with a calculated band mass of 0.13 free-electron masses binds it by under 0.01 eV. (+1/0) is shallow: no deeper state of its electron was found, and a hydrogen-like model with a calculated band mass of 0.13 free-electron masses binds it by under 0.01 eV. No negative state was found to be stable in the gap.", "Counting from the valence-band top, the study from r²SCAN's energies, in the same gap, has (+2/+1) shallow, under 0.01 eV from the conduction-band bottom by a hydrogen-like model; (+1/0) shallow, under 0.01 eV from the conduction-band bottom by a hydrogen-like model.", "At a charge of +2, it has 4 N at 1.95 to 2.12 Å and 1 Zn at 2.26 Å, and one Zn atom has moved 0.9 Å away from it.", "In HSE06 some of the charge is in a band at a charge of +1, so that state is left out.", "No run was made at a negative charge, since the search stops where PBEsol shows no level of the defect's own for more electrons, so such a state isn't ruled out.", "These further numbers aren't settled. A state at a charge of +1 isn't counted, since some of the charge is in a band. If it is counted, then by HSE06's own states, at +2 and +1, (+2/+1) lies 0.73 eV inside the conduction band. The energy of so spread an electron depends on the cell. At its one k-point, the perfect crystal's lowest empty level lies 1.08 eV above the conduction-band bottom, and the electron gains up to 0.13 eV by exchange with itself.", "The remaining notes are on the crystal's structure and ground state.", "At its size, the gap in r²SCAN is typically 20 to 40% too narrow, by our tests, and can be under half the real one."], "on_the_method": {"known_error": "This sort of defect wasn't checked systematically, but donors' levels deeper than 0.1 eV were 0.3 eV from measured ones on average, and anion vacancies' 0.5 eV."}}, "run_times": {"this_property": ["Our DFT code, r²SCAN single point (5 atoms, 196 k-points): 4 s on 4 vCPUs (AMD EPYC).", "Our DFT code, HSE06 single point (5 atoms, 320 k-points): 12 s on 16 vCPUs (AMD EPYC).", "Our DFT code, r²SCAN single point with band energies (5 atoms, 375 k-points, bands at 4 k-points): 5 s on 4 vCPUs (AMD EPYC).", "Our DFT code, r²SCAN DFPT Γ-point phonons, permittivity and Born charges with their ground state (5 atoms, 847 k-points, further k-points of its own for the field's response): 34 s on 4 vCPUs (Intel Xeon 6975P-C).", "pydefect, finite-size charge corrections, 8 runs: 2 to 3 s each on 4 vCPUs, summing to 18 s.", "Its runs, timed or not, include those on the perfect crystal, and the semilocal search for the defect's structures."]}}